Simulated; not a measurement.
{"formula": "La3Mg", "space_group": "I4/mmm", "property": "orbital make-up of the electronic states", "method": {"name": "r²SCAN, with Löwdin's projections of the states", "program": "our DFT code", "known_error": "In our tests on 61 crystals, our DFT code and VASP agreed within 0.05 eV on a centre and 1 point on a share nine times in ten, but another choice of orbitals often changes a share by 10 to 60% of itself, and typically moves a centre by 0.1 eV, or by 0.3 for an early metal's d and 0.7 for a metal's p."}, "notes": ["Our DFT code projects the states on free atoms' orbitals, made orthogonal by Löwdin's method, and our own script averages over energy, so counts and shares are approximate.", "A shell's centre is the mean energy of the middle 80% of its filled states, over all its element's atoms, and its marks are the means around their 10% and 90% points. Its count includes its share of the bonds, so a formally empty shell has one too.", "Energies are from the Fermi level, and states are counted down to −12 eV, or −17 for La 5d. A shell may have gaps between its marks, so its centre is a mean and needn't be a level. Weight in a distant band can pull a mark far out, and the centre too.", "Densities of states are of both spins, and are converged to about 5%, except beside narrow peaks and in dips. Those at the Fermi level are averaged over about 0.1 eV, so beside a steep edge they take in its tail.", "The rest of the states lies in shells that aren't named, such as most elements' outer s, or in no orbital, as between the atoms. Most metals' empty p shells aren't projected on, so their neighbours' counts and shares take in part of that weight.", "The d shell of La is wide enough to take in part of the neighbours' states, so its weight in the filled states and at the Fermi level can be too high.", "The f shell of La is empty in the free atom, so its count is mixed in from other states, and its weight in the filled states and at the Fermi level depends much on the projection."], "structure": {"cell": {"a": 5.081, "c": 20.779}, "sites": [["La", "4c", 0, 0.5, 0], ["La", "4d", 0, 0.5, 0.25], ["La", "4e", 0, 0, 0.1268], ["Mg", "4e", 0, 0, 0.3735]], "relaxed_in": "r²SCAN", "starting_structure": "a calculated one from the Alexandria database"}, "values": {"filled_shells": {"La 5d": {"electrons_per_atom": 2.5, "centre_eV": -0.83, "lower_mark_eV": -2.3, "upper_mark_eV": -0.2}, "La 4f": {"electrons_per_atom": 0.1, "centre_eV": -0.56, "lower_mark_eV": -1.6, "upper_mark_eV": -0.1}}, "states_at_the_fermi_level_per_eV_per_atom": 1.13, "mean_states_per_eV_per_atom_in_ranges_from_the_fermi_level": {"−1.5 to 0 eV": 1.31, "−0.3 to 0 eV": 1.26, "0 to 0.3 eV": 1.25, "0 to 1.5 eV": 1.47}, "shares_at_the_fermi_level_percent": {"La 5d": 81, "La 4f": 7, "the rest": 12}, "states_at_the_fermi_level_per_eV_per_atom_of_its_element": {"La 5d": 1.22, "La 4f": 0.11}}, "ground_state": {"method": "r²SCAN", "program": "our DFT code", "energy_above_hull_meV_per_atom": 35, "magnetic_order": "none"}, "notes_on_the_results": {"notes": ["Within 1.5 eV of the Fermi level the density of states, per eV and atom and averaged over about 0.1 eV, is highest (1.97) at +1.25 eV. Within 1.5 eV of the Fermi level it is lowest (0.59) at −1.45 eV.", "The remaining notes are on the crystal's structure and ground state.", "Another structure of this formula, one built by analogy with a form of Tb₃Mg, in space group P4/mmm, lies 29 meV per atom below the crystal."]}, "run_times": {"this_property": ["Our DFT code, r²SCAN single point with density of states (8 atoms, 7×7×7 k-mesh, 13×13×13 k-mesh for the density of states): 13 s on 16 vCPUs (AMD EPYC)."]}}